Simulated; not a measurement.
{"formula": "In15Bi", "space_group": "P-6m2", "property": "electric field gradients and quadrupole couplings", "method": {"name": "r²SCAN", "program": "dft", "known_error": "In our tests on 74 crystals, 83 quadrupole couplings of various elements lay typically 10% from the measured ones, and within 25% four times in five, though small ones can be far off."}, "notes": ["Spin–orbit coupling is left out, which can move the gradients at and beside In and Bi. In our tests it moved some heavy elements' by next to nothing, and Bi's in Bi₂Se₃ by over half."], "caution": "Some of these results are doubtful; see the notes after them.", "values": {"sites": null}, "structure": {"cell": {"a": 6.704, "c": 11.076}, "sites": [["In", "1a", 0, 0, 0], ["In", "2h", "1/3", "2/3", 0.2489], ["In", "3j", 0.4989, 0.5011, 0], ["In", "3k", 0.4999, 0.5001, 0.5], ["In", "6n", 0.8324, 0.1676, 0.2466], ["Bi", "1b", 0, 0, 0.5]], "relaxed_in": "r²SCAN", "starting_structure": "a calculated one, made by putting other elements into a structure from the Materials Project or the Crystallography Open Database and relaxing it with the learned potential PET-OMat"}, "ground_state": {"method": "r²SCAN", "program": "dft", "energy_above_hull_meV_per_atom": 38, "magnetic_order": "none"}, "notes_on_the_results": {"notes": ["The gradients are for atoms at rest. Vzz is the tensor's principal value of largest size, in 10²¹ V/m², and η its asymmetry. C_Q is the size of eQVzz/h, for ²⁰⁹Bi, which has spin 9/2 and Q = −422 mb (arXiv:2503.19488). A site's number counts its element's sites in the structure's order. None is given as a value, since a gradient at Bi didn't settle.", "The gradient at Bi didn't settle, since its Vzz of about −1.81 changes by 2.63 on a coarser mesh of k-points.", "Vzz at other sites: In1 −0.18, In2 −0.74, In3 +0.30 (with η = 0.92, so of unsure sign), In4 −0.52, In5 −0.79 (with η = 0.85, so of unsure sign). Vzz at In1, In2, In3 and In4 is unsure, since it changes much with the k-points.", "At another element's site that isn't called unsure, a coarser mesh of k-points may change the gradient by up to a quarter, or by 0.04 × 10²¹ V/m² where it is small."]}, "run_times": {"this_property": ["r²SCAN single point with electric field gradients, 2 runs (16 atoms, 800 eV cutoff): 45 s (320 k-points) and 98 s (600 k-points) on 16 vCPUs (AMD EPYC)."]}}